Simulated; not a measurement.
{"formula": "RbTlAgI3", "space_group": "P2_1/m", "property": "Bader charges", "method": {"name": "r²SCAN+rVV10, with Bader's analysis of the density", "program": "our DFT code", "known_error": "In our tests on over 100 crystals, our DFT code's and VASP's mean charges of an element differed by 0.01 e in the median, and by about 0.3 e at most, in perchlorates, where our DFT code's match a calculation with all the electrons."}, "notes": ["Sites are numbered by element in the order of the structure's list, and are given only where an element's atoms differ by 0.05 e or more.", "A Bader charge is not an oxidation state: in a salt it's usually smaller, and in an alloy it also counts how the atoms share the space.", "Our own script averages the atoms' charges, and gives any maximum of the density on a bond between two like atoms of a non-metal or metalloid to those atoms.", "The values leave out spin–orbit coupling.", "The remaining notes are on the crystal's structure and ground state.", "r²SCAN+rVV10 puts Cu's and Ag's filled d levels too high, so such a compound's gap is typically 1 to 2 eV too narrow, and can close.", "With spin–orbit coupling a gap in r²SCAN+rVV10 is usually too narrow, so it needn't be nearer the real one than the gap without."], "values": {"mean_charges_e": {"Rb": 0.82, "Tl": 0.62, "Ag": 0.31, "I": -0.58}, "charges_of_unlike_sites_e": {"I1": -0.43, "I2": -0.71, "I3": -0.59}, "mean_basin_volumes_Å3": {"Rb": 29.5, "Tl": 33.1, "Ag": 22.9, "I": 50.0}}, "structure": {"cell": {"a": 10.402, "b": 4.608, "c": 10.673, "beta": 97.99}, "sites": [["Rb", "2e", 0.1775, 0.25, 0.1457], ["Tl", "2e", 0.1983, 0.25, 0.6606], ["Ag", "2e", 0.5792, 0.25, 0.5694], ["I", "2e", 0.5085, 0.25, 0.2999], ["I", "2e", 0.8334, 0.25, 0.1109], ["I", "2e", 0.856, 0.25, 0.5984]], "relaxed_in": "r²SCAN+rVV10", "starting_structure": "a calculated one from the Alexandria database"}, "ground_state": {"method": "r²SCAN+rVV10", "program": "our DFT code", "energy_above_hull_meV_per_atom": 48, "magnetic_order": "none"}, "notes_on_the_results": {"notes": ["The basins leave out 7% of the cell, where the density is under 0.001 electrons per bohr³."]}, "run_times": {"this_property": ["Our DFT code, r²SCAN+rVV10 single point with Bader charges (12 atoms, 72 k-points): 20 s on 16 vCPUs (Intel Xeon)."]}}